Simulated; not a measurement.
{"formula": "Ti5FeRh4", "space_group": "P4/mmm", "property": "orbital make-up of the electronic states", "method": {"name": "r²SCAN, with Löwdin's projections of the states", "program": "our DFT code", "known_error": "In our tests on 61 crystals, our DFT code and VASP agreed within 0.05 eV on a centre and 1 point on a share nine times in ten, but another choice of orbitals often changes a share by 10 to 60% of itself, and typically moves a centre by 0.1 eV, or by 0.3 for an early metal's d and 0.7 for a metal's p."}, "notes": ["Our DFT code projects the states on free atoms' orbitals, made orthogonal by Löwdin's method, and our own script averages over energy, so counts and shares are approximate.", "A shell's centre is the mean energy of the middle 80% of its filled states, over all its element's atoms, and its marks are the means around their 10% and 90% points. Its count includes its share of the bonds, so a formally empty shell has one too.", "Energies are from the Fermi level, and states are counted down to −12 eV, or −17 for Ti 3d. A shell may have gaps between its marks, so its centre is a mean and needn't be a level. Weight in a distant band can pull a mark far out, and the centre too.", "Densities of states are of both spins, and are converged to about 5%, except beside narrow peaks and in dips. Those at the Fermi level are averaged over about 0.1 eV, so beside a steep edge they take in its tail.", "The rest of the states lies in shells that aren't named, such as most elements' outer s, or in no orbital, as between the atoms. Most metals' empty p shells aren't projected on, so their neighbours' counts and shares take in part of that weight.", "The remaining notes are on the crystal's structure and ground state.", "r²SCAN puts the magnetic metals Cr, Fe and Co too low in energy beside many of their compounds, so one that has been made can seem unstable, most of all where that element is among its competing phases.", "r²SCAN can give a metal moments that are too large, or that the real one lacks, and can choose the wrong order."], "structure": {"cell": {"a": 2.986, "c": 16.219}, "sites": [["Ti", "1a", 0, 0, 0], ["Ti", "2g", 0, 0, 0.2065], ["Ti", "2g", 0, 0, 0.41], ["Fe", "1d", 0.5, 0.5, 0.5], ["Rh", "2h", 0.5, 0.5, 0.1097], ["Rh", "2h", 0.5, 0.5, 0.3071]], "relaxed_in": "r²SCAN", "starting_structure": "a calculated one from the Alexandria database"}, "values": {"filled_shells": {"Ti 3d": {"electrons_per_atom": 2.8, "centre_eV": -2.61, "lower_mark_eV": -4.8, "upper_mark_eV": -0.4}, "Fe 3d": {"electrons_per_atom": 6.9, "centre_eV": -2.23, "lower_mark_eV": -3.7, "upper_mark_eV": -0.9}, "Rh 4d": {"electrons_per_atom": 8.3, "centre_eV": -3.54, "lower_mark_eV": -4.9, "upper_mark_eV": -1.9}}, "states_at_the_fermi_level_per_eV_per_atom": 0.71, "mean_states_per_eV_per_atom_in_ranges_from_the_fermi_level": {"−1.5 to 0 eV": 0.59, "−0.3 to 0 eV": 0.59, "0 to 0.3 eV": 1.03, "0 to 1.5 eV": 1.5}, "shares_at_the_fermi_level_percent": {"Ti 3d": 61, "Rh 4d": 23, "Fe 3d": 6, "the rest": 10}, "states_at_the_fermi_level_per_eV_per_atom_of_its_element": {"Ti 3d": 0.87, "Fe 3d": 0.39, "Rh 4d": 0.41}}, "ground_state": {"method": "r²SCAN", "program": "our DFT code", "energy_above_hull_meV_per_atom": 17, "magnetic_order": "ferrimagnetic"}, "notes_on_the_results": {"notes": ["Within 1.5 eV of the Fermi level the density of states, per eV and atom and averaged over about 0.1 eV, is highest (1.80) at +1.30 eV. Within 1.5 eV of the Fermi level it is lowest (0.48) at −0.80 eV."]}, "run_times": {"this_property": ["Our DFT code, r²SCAN single point with density of states (10 atoms, 432 k-points, 1,936-point k-mesh for the density of states, spin-polarised): 54 s on 16 vCPUs (AMD EPYC)."]}}